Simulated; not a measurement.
{"formula": "FeSi2", "space_group": "Cmce", "property": "point defect", "of": {"defect": "Si vacancy", "site": ["Si", "16g", 0.1282, 0.2265, 0.4506]}, "method": {"name": "HSE06 supercell at one k-point, with the atoms relaxed from where r²SCAN left them after a search in PBEsol, and corrected for its size, with r²SCAN's changes of energy in a larger supercell of 144 atoms", "program": "VASP 6.6.1, with our DFT code for the band gap and the permittivities, and pydefect 0.10.1 for the correction", "known_error": "This sort of defect wasn't checked systematically, but donors' levels deeper than 0.1 eV were 0.3 eV from measured ones on average, and anion vacancies' 0.5 eV; those tests had no larger supercell and no relaxation in the hybrid."}, "notes": ["HSE06 may make the gap of a non-magnetic compound of Fe far too wide, as it does pyrite's by over 1 eV, so levels may lie nearer one edge or both than is given.", "The remaining notes are on the crystal's structure and ground state.", "In an intermetallic compound, boride, carbide or silicide of a transition metal, the gap in r²SCAN can be too wide as well as too narrow."], "caution": "Some of these results are doubtful; see the notes after them.", "values": {"host_band_gap_eV": 1.62}, "structure": {"cell": {"a": 9.815, "b": 7.704, "c": 7.755}, "sites": [["Fe", "8d", 0.2168, 0, 0], ["Fe", "8f", 0, 0.1932, 0.1878], ["Si", "16g", 0.1267, 0.0444, 0.727], ["Si", "16g", 0.1282, 0.2265, 0.4506]], "relaxed_in": "r²SCAN", "starting_structure": "a measured one from the Crystallography Open Database"}, "ground_state": {"method": "r²SCAN", "program": "our DFT code", "energy_above_hull_meV_per_atom": 0, "magnetic_order": "none"}, "notes_on_the_results": {"notes": ["Charges from +2 to −4 were calculated, in a supercell of 72 atoms whose images lie 9.8 Å apart. There, at one mean-value k-point, away from Γ, VASP relaxed 34 defect structures with PBEsol, and then, with r²SCAN, the best at each charge that the defect held. A relaxation stops, often at its first step in the second functional, once it is predicted to gain under 4 meV more in the first or 8 meV in the second, and that gain is counted. One that runs out of steps may have up to 50 meV left. The size correction (after Kumagai and Oba) uses a static permittivity of 38 to 40 by axis. Each of two sites of Si had its own search through the charges. The numbers here are for the site Si2, on which the defect costs least in r²SCAN, to within 0.1 eV, in mid-gap.", "VASP then relaxed the perfect cell and five of the defect's structures in HSE06, on the same lattice. The perfect cell's atoms moved by up to 0.02 Å, which gained 0.04 eV, and the defect's structures were given the same moves beforehand. The valence-band top is the perfect cell's highest level, moved by r²SCAN's step from its k-point to the true top. The gap of 1.62 eV is HSE06's by our DFT code on r²SCAN's structure, plus the 0.02 eV by which relaxing widened it at the cell's k-point.", "With r²SCAN, VASP also relaxed the states that are stable or nearly so in a larger supercell, of 144 atoms whose images lie 12.5 Å apart, and corrected them likewise. That changed their energies by +0.01 eV at 0, +0.01 eV at −1, +0.02 eV at −2, −0.02 eV at −3 and −0.07 eV at −4. HSE06 wasn't run in that cell, and its energies at those charges are given the same changes.", "As the Fermi level rises through the gap, the defect's charge seems to go from 0 to −1, then −2, then −4. (0/−1) isn't settled: at a charge of 0, a further hole may well be held like the one before it, but this method can't show by how much. (−1/−2) isn't settled, and came out 0.71 eV above the valence-band top and 0.91 eV below the conduction-band bottom. (−2/−4) isn't settled, and came out 1.12 eV above the valence-band top and 0.50 eV below the conduction-band bottom. It takes more than one electron at once, but there the charge −3 lies 0.07 eV higher, so near that a negative U isn't shown. It isn't known whether the defect can turn positive.", "Counting from the valence-band top, the study from r²SCAN's energies, in HSE06's gap of 1.60 eV on r²SCAN's structure, has (0/−1) at 0.27 eV; (−1/−2) at 0.69 eV; (−2/−3) at 0.91 eV; (−3/−4) at 0.92 eV. Not all of that study's levels are settled.", "At a charge of −1, with one unpaired electron, its 4 nearest Fe (at first 2.30 to 2.42 Å away) move by under 0.05 Å on average, and its 5 nearest Si (at first 2.47 to 2.57 Å away) move by under 0.05 Å on average. At a charge of −2, with two unpaired electrons and 51% of the atoms' spin on three Fe, its 4 nearest Fe (at first 2.30 to 2.42 Å away) move about 0.05 Å outwards, and its 5 nearest Si (at first 2.47 to 2.57 Å away) move about 0.05 Å inwards. At a charge of −4, its 4 nearest Fe (at first 2.30 to 2.42 Å away) move about 0.1 Å outwards, and its 5 nearest Si (at first 2.47 to 2.57 Å away) move about 0.2 Å inwards.", "The defect's own relaxation in HSE06 gained 0.02 eV at 0, 0.05 eV at −1, 0.03 eV at −2, 0.06 eV at −3 and 0.01 eV at −4.", "The following capture's numbers are only for information, and aren't settled, since its level isn't. At a charge of −1 the defect can capture an electron from the conduction-band bottom, which frees 0.91 eV. The atoms then move, by 0.9 amu^½ Å in mass-weighted distance, and give 0.14 eV to phonons, so the emission peaks at 0.77 eV. Of that relaxation, 0.04 eV is the correction for the cell's size, mostly for the ions' polarisation beyond it. The motion and its forces are only those within the cell. By the forces that set off that motion, the phonons' mean energy is 43 meV, and so the Huang–Rhys factor is 3.2. That makes the band 0.18 eV wide at half its height in the cold, and 0.22 eV at 300 K. The two states' parabolas cross 1.1 eV up, which is the classical barrier to capture without light. Any error in HSE06's gap passes into these energies.", "At a charge of −1 and −2 the host's own atoms have taken moments in the hybrid, which the runs without spin lack. That can make it far too stable, so these levels and energies can't be trusted. This method has missed carriers that trap themselves on low-spin Co in its oxides, so it may miss one on Fe here, and a level near a band edge may in truth be deeper.", "The levels on the other site are only for information, and are from r²SCAN's energies in the first supercell, counted from HSE06's valence-band top. On Si1 it costs 0.05 eV less in mid-gap, and has (0/−1) at 0.32 eV; (−1/−2) at 0.65 eV; (−2/−3) at 0.68 eV; (−3/−4) at 0.94 eV, though not all of that is settled.", "These further numbers aren't settled. By HSE06's own states, at 0, −1, −2, −3 and −4, (0/−1) lies 0.40 eV inside the valence band.", "Each charge's spin was chosen at a k-point that splits degenerate levels, and in PBEsol unless another came close there, so a higher one may be the true one. An element's sites are numbered in the order in which the structure lists them.", "The study in r²SCAN has these doubts, which the hybrid hasn't tested. A separate search, for the crystal's doping limits, found this defect lower in the first supercell, with a formation energy at the valence-band top of 4.49 eV at a charge of −3 and 5.43 eV at −4, though perhaps on another site. So a stable charge or a level may be missing or wrong here."]}, "run_times": {"this_property": ["Our DFT code, r²SCAN single point (24 atoms, 36 k-points): 13 s on 4 vCPUs (AMD EPYC).", "Our DFT code, HSE06 single point with band energies (24 atoms, 64 k-points, bands at 4 k-points): 3.9 min on 16 vCPUs (AMD EPYC).", "Our DFT code, r²SCAN single point with band energies (24 atoms, 64 k-points, bands at 4 k-points): 18 s on 4 vCPUs (AMD EPYC).", "Our DFT code, r²SCAN DFPT Γ-point phonons, permittivity and Born charges with their ground state (24 atoms, 72 k-points, further k-points of its own for the field's response): 91 s on 16 vCPUs (AMD EPYC).", "pydefect, finite-size charge corrections, 51 runs: 1 to 3 s each on 4 vCPUs, summing to 1.7 min.", "Its runs, timed or not, include those on the perfect crystal, and the semilocal search for the defect's structures."]}}